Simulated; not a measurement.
{"formula": "Y3AlO6", "space_group": "Cmc2_1", "property": "point defect", "of": {"defect": "Zr on Y's site", "site": ["Y", "4a", 0, 0.1032, 0]}, "method": {"name": "DD-RSH-CAM supercell at one k-point, with the atoms held where r²SCAN left them after a search in PBEsol, and corrected for its size", "program": "VASP 6.6.1, with our DFT code for the band gap and the permittivities, and pydefect 0.10.1 for the correction", "known_error": "Seventeen donors' levels were 0.19 eV from measured ones on average, but the six deeper than 0.1 eV were 0.4 off and the worst 1.7."}, "notes": ["VASP then ran DD-RSH-CAM on six of the defect's structures and on the perfect cell, with the atoms held. Those are the states that were stable in r²SCAN or might become so, with any other spin that lay lowest in PBEsol but that neither of the two could hold, and the hybrid hasn't tested any other charge. The valence-band top is the perfect cell's highest level, moved by r²SCAN's step from its k-point to the true top, and the gap of 7.5 eV is DD-RSH-CAM's by our DFT code. DD-RSH-CAM's share of exact exchange falls from 100% at short range to 27% at long range, which is the inverse of the crystal's electronic permittivity, and is half way between at 0.3 Å.", "Where Zr has a partly filled d or f shell, its levels are less sure, since its structures and spins come from semilocal functionals, and a hybrid too can misplace such a shell.", "Only the nearest neighbours are listed, so longer bonds may be left out.", "The remaining notes are on the crystal's structure and ground state.", "The gap in r²SCAN is typically 20 to 30% too narrow, by our tests."], "caution": "Some of these results are doubtful; see the notes after them.", "values": {"host_band_gap_eV": 7.52, "stable_charges": [1, 0, -2, -3], "further_charges_may_be_stable": true, "transition_levels": [{"charges": "+1/0", "above_valence_band_eV": 6.33, "below_conduction_band_eV": 1.18}, {"charges": "0/-2", "above_valence_band_eV": 6.92, "below_conduction_band_eV": 0.59}, {"charges": "-2/-3", "above_valence_band_eV": 7.11, "below_conduction_band_eV": 0.41}]}, "structure": {"cell": {"a": 8.818, "b": 11.051, "c": 5.355}, "sites": [["Y", "4a", 0, 0.1032, 0], ["Y", "8b", 0.1927, 0.3941, 0.0447], ["Al", "4a", 0, 0.3056, 0.5813], ["O", "4a", 0, 0.2864, 0.2539], ["O", "4a", 0, 0.4548, 0.7065], ["O", "8b", 0.153, 0.238, 0.7453], ["O", "8b", 0.1605, 0.0157, 0.2738]], "relaxed_in": "r²SCAN", "starting_structure": "a calculated one from the Materials Project"}, "ground_state": {"method": "r²SCAN", "program": "our DFT code", "energy_above_hull_meV_per_atom": 15, "magnetic_order": "none"}, "notes_on_the_results": {"notes": ["Charges from +1 to −3 were calculated, in a supercell of 80 atoms whose images lie 10.3 Å apart. There, at one mean-value k-point, away from Γ, VASP relaxed 24 defect structures with PBEsol, and then, with r²SCAN, the best at each charge that the defect held. A relaxation stops, often at its first step in the second functional, once it is predicted to gain under 4 meV more in the first or 8 meV in the second, and that gain is counted. One that runs out of steps may have up to 50 meV left. The size correction (after Kumagai and Oba) uses a static permittivity of 12.8 to 13.7 by axis. Of two sites it is on the one that is lowest at a charge of +1, by 0.11 eV in PBEsol. Its other charges were started only there, and on another site its levels may differ.", "As the Fermi level rises through the gap, the defect's charge goes from +1 to 0, then −2, then −3. (+1/0) lies 6.33 eV above the valence-band top and 1.18 eV below the conduction-band bottom. (0/−2) lies 6.92 eV above the valence-band top and 0.59 eV below the conduction-band bottom. It takes more than one electron at once, but there the charge −1 lies 0.07 eV higher, so near that a negative U isn't shown. (−2/−3) lies 7.11 eV above the valence-band top and 0.41 eV below the conduction-band bottom.", "Counting from the valence-band top, the study from r²SCAN's energies, in HSE06's gap of 6.1 eV, has (+1/0) at 4.69 eV; (0/−3) unsettled at 6.02 eV. That puts (+1/0) 1.39 eV below HSE06's conduction-band bottom. That study's energy at a charge of 0 isn't plain r²SCAN's, whose self-interaction tends to spread a carrier. The trapped electron's energy is taken from its orbital, as calculated in the same structure without that carrier. Not all of that study's levels are settled.", "At a charge of +1, it has 7 O at 2.12 to 2.41 Å, where Y had 7 O at 2.26 to 2.44 Å. At a charge of 0, with one unpaired electron and 89% of the atoms' spin on one Zr, it has 7 O at 2.21 to 2.46 Å, where Y had 7 O at 2.26 to 2.44 Å. At a charge of −2, with one unpaired electron and 65% of the atoms' spin on two Y, it has 7 O at 2.07 to 2.35 Å, where Y had 7 O at 2.26 to 2.44 Å. At a charge of −3, it has 7 O at 2.04 to 2.37 Å, where Y had 7 O at 2.26 to 2.44 Å.", "With self-interaction taken out, the study in r²SCAN traps an electron 1.39 eV from the conduction-band bottom, at a charge of 0. Methods can differ by half an eV or more on such a carrier, even on one structure.", "In r²SCAN another spin lay about as low at a charge of −3. The hybrid may not have been run with that spin, so such a charge may be more stable than it seems here.", "In the study in r²SCAN, the last electron at a charge of −2 and −3 is bound hardly more deeply, if at all, than one that traps itself in the perfect crystal, which gains 0.61 eV with its self-interaction avoided. So it may belong or pass to the host, and those charges may not be stable. In our tests on nine oxides of Zn, Cd or main-group metals, DD-RSH-CAM's gap was always wider than the measured one, by 0.7 eV on average. So this gap may be too wide, and levels may lie nearer one edge or both than is given.", "The remaining notes are on the crystal's structure and ground state.", "Learned potentials relaxed some other structures of this formula and put them higher, and DFT didn't calculate them, so one may still be lower."]}, "run_times": {"this_property": ["Our DFT code, r²SCAN DFPT permittivity and Born charges with their ground state (20 atoms, 48 k-points, further k-points of its own for the field's response): 8 s on 16 vCPUs (AMD EPYC).", "Our DFT code, RPA@r²SCAN dielectric matrix at one q-point with its ground state (20 atoms, 2 k-points, 1,088 empty bands, 150 eV screening cutoff): 23 s on 16 vCPUs (Intel Xeon).", "Our DFT code, DD-RSH-CAM single point (20 atoms, 36 k-points): 37 s on 16 vCPUs (AMD EPYC).", "Our DFT code, DD-RSH-CAM's screened stand-in single point with band energies (20 atoms, 36 k-points, bands at 5 k-points): 3.7 min on 16 vCPUs (Intel Xeon).", "Our DFT code, r²SCAN single point (20 atoms, 48 k-points): 19 s on 4 vCPUs (Intel Xeon Platinum 8488C).", "Our DFT code, HSE06 single point with band energies (20 atoms, 36 k-points, bands at 5 k-points): 1.9 min on 16 vCPUs (AMD EPYC).", "Our DFT code, r²SCAN single point with band energies (20 atoms, 90 k-points, bands at 4 k-points): 14 s on 4 vCPUs (AMD EPYC 9R45).", "Our DFT code, r²SCAN DFPT Γ-point phonons, permittivity and Born charges with their ground state (20 atoms, 48 k-points, further k-points of its own for the field's response): 39 s on 16 vCPUs (AMD EPYC).", "pydefect, finite-size charge corrections, 37 runs: 2 to 3 s each on 4 vCPUs, summing to 82 s.", "Its runs, timed or not, include those on the perfect crystal, and the semilocal search for the defect's structures."]}}